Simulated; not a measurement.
{"formula": "AgAu6Al2", "space_group": "Amm2", "property": "optical response and colour of a metal", "method": {"name": "r²SCAN", "program": "dft", "known_error": "In our tests on 21 metals, its reflectance near 633 nm missed the measured one by 4 percentage points in the median, but by 19 to 28 in copper, TiN and AuAl₂, and in an earlier test by 38 in VN."}, "notes": ["The spectrum is that of independent particles, without local fields or spin–orbit coupling. The free electrons' damping isn't calculated, but taken as 0.1 eV. The transitions between bands are smeared by 0.1 eV, and their lifetimes, which would smooth peaks and dips, are left out.", "A reflectance is a flat surface's at normal incidence, and the colour is that of its mirror reflection in daylight. They and ε are means over polarisations. The film is free-standing and has that mean ε, and the sunlight is AM1.5G. The sphere is far smaller than the wavelength, and a value for a range is a mean over photon energy.", "r²SCAN puts the filled d bands of Au too high, so any transitions from them begin too low, in a true metal by some tenths of an eV.", "The lowest plasmon is taken as the first energy at which ε₁ rises through zero with an ε₂ under 2, or under 5 if that zero is sharp."], "values": {"unscreened_plasma_energy_of_free_electrons_eV": 5.6, "least_unscreened_plasma_energy_over_polarisations_eV": 5.35, "polarisation_of_plasmon_and_onset": "along a", "lowest_plasmon_eV": null, "interband_onset_eV": null, "reflectance_percent": {"450 nm": 65, "550 nm": 71, "633 nm": 74, "650 nm": 75}, "permittivity_at_633_nm": {"ε1": -17, "ε2": 17}, "interband_ε2": {"0.5 eV": 89, "0.75 eV": 76, "1 eV": 42, "1.25 eV": 35, "1.5 eV": 31, "2 eV": 16, "3 eV": 7.0, "5 eV": 4.4}, "plasmonic_quality_−ε1/ε2_at_633_nm": 0.99, "colour_CIELAB": {"L*": 88, "a*": -1, "b*": 5, "C*": 5}, "sunlight_absorbed_by_an_opaque_piece_percent": 27, "daylight_through_a_10_nm_film_percent": 25, "width_of_hyperbolic_range_eV": 0.0, "absorption_of_a_small_sphere_in_water_um2_per_um3": {"400 to 700 nm": 19, "700 to 1350 nm": 3.1}, "mean_interband_ε2_from_800_to_2500_nm": 53}, "structure": {"cell": {"a": 4.226, "b": 11.646, "c": 6.686}, "sites": [["Ag", "2a", 0, 0, 0], ["Au", "2a", 0, 0, 0.4366], ["Au", "2b", 0.5, 0, 0.7085], ["Au", "4d", 0, 0.2435, 0.2709], ["Au", "4e", 0.5, 0.1623, 0.0151], ["Al", "4e", 0.5, 0.1313, 0.3962]], "relaxed_in": "r²SCAN", "starting_structure": "a calculated one from the Alexandria database"}, "ground_state": {"method": "r²SCAN", "program": "dft", "energy_above_hull_meV_per_atom": 86, "magnetic_order": "none"}, "notes_on_the_results": {"notes": ["The free electrons' plasma energy is 5.60 eV (6.0 along a, 5.3 along b and 5.4 along c). The plasmon is given for light polarised along a, where the crystal conducts best. That polarisation's ε₁ first rises through zero at 8.75 eV, but with an ε₂ of 2.7 that is too damped to count as a plasmon. With such a loss a zero counts only if its width is under a fifth of its energy, and this one's width is more than that energy. That polarisation has no plasmon up to 21 eV.", "For light polarised along a, the ε₂ of the transitions between bands is already over 1 at 0.3 eV, the lowest energy that is looked at, so no onset is given.", "At 633 nm, depending on the polarisation, it reflects 76% along a, 71% along b and 75% along c, a contrast of 5 points.", "The absorption of a small sphere of it in water has no strong, clear peak between 0.5 and 5 eV, but rises to 86 μm² per μm³ by 5 eV. The sphere's plasmon needs ε₁ near −3.5 and a small ε₂.", "From 5.37 eV to 6.58 eV, ε₁ is negative for one polarisation and positive for another, and that is the widest of several such stretches. But to count as hyperbolic it has to be larger in size than ε₂ in both, and no such range is 0.05 eV wide. Within that stretch it comes nearest at 5.72 eV, where ε is −0.20 + 4.6i along a, 0.19 + 4.4i along b and −0.72 + 4.3i along c."]}, "run_times": {"this_property": ["r²SCAN single point with independent-particle optics (9 atoms, 420 k-points, 210-point k-mesh for the optics, 120 bands, k·p interpolation between the k-points): 3.5 min on 4 vCPUs (Intel Xeon)."]}}